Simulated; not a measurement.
{"formula": "C8H8Br2CoN2S2", "space_group": "C2/c", "property": "Bader charges", "method": {"name": "r²SCAN+rVV10, with Bader's analysis of the density", "program": "our DFT code", "known_error": "In our tests on over 100 crystals, our DFT code's and VASP's mean charges of an element differed by 0.01 e in the median, and by about 0.3 e at most, in perchlorates, where our DFT code's match a calculation with all the electrons."}, "notes": ["Sites are numbered by element in the order of the structure's list, and are given only where an element's atoms differ by 0.05 e or more.", "A Bader charge is not an oxidation state: in a salt it's usually smaller, and in an alloy it also counts how the atoms share the space.", "Our own script averages the atoms' charges, and gives any maximum of the density on a bond between two like atoms of a non-metal or metalloid to those atoms.", "The remaining notes are on the crystal's structure and ground state.", "Without a U, the gap in r²SCAN+rVV10 of a compound with moments on an open d shell can be several times too narrow.", "r²SCAN+rVV10 can choose the wrong magnetic order, or give one to a crystal that really has none."], "values": {"mean_charges_e": {"N": -1.29, "H": 0.28, "Co": 0.95, "C": 0.08, "S": -0.03, "Br": -0.61}, "charges_of_unlike_sites_e": {"H1": 0.09, "H2": 0.07, "H3": 0.47, "H4": 0.1, "H5": 0.47, "C1": -0.01, "C2": -0.04, "C3": -0.03, "C4": 0.01, "C5": 0.37}, "mean_basin_volumes_Å3": {"N": 17.1, "H": 4.4, "Co": 12.9, "C": 9.8, "S": 26.0, "Br": 39.5}}, "structure": {"cell": {"a": 10.464, "b": 15.94, "c": 7.299, "beta": 103.33}, "sites": [["N", "8f", 0.2496, 0.1562, 0.1246], ["H", "4e", 0, 0.3346, 0.25], ["H", "4e", 0, 0.645, 0.25], ["H", "8f", 0.1619, 0.1854, 0.0756], ["H", "8f", 0.1983, 0.4115, 0.4121], ["H", "8f", 0.1872, 0.3159, 0.7649], ["Co", "4e", 0, 0.8788, 0.25], ["C", "4e", 0, 0.4025, 0.25], ["C", "4e", 0, 0.577, 0.25], ["C", "8f", 0.1112, 0.4457, 0.3421], ["C", "8f", 0.1131, 0.4665, 0.8398], ["C", "8f", 0.2346, 0.4215, 0.9284], ["S", "8f", 0.1505, 0.0285, 0.9055], ["Br", "8f", 0.081, 0.2102, 0.5401]], "relaxed_in": "r²SCAN+rVV10", "starting_structure": "a measured one from the Crystallography Open Database"}, "ground_state": {"method": "r²SCAN+rVV10", "program": "our DFT code", "energy_above_hull_meV_per_atom": 226, "magnetic_order": "antiferromagnetic"}, "run_times": {"this_property": ["Our DFT code, r²SCAN+rVV10 single point with Bader charges (46 atoms, 80 k-points, spin-polarised): 2.8 min on 16 vCPUs (AMD EPYC)."]}}